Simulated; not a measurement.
{"formula": "Zn2FeAl3O8", "space_group": "R-3m", "property": "band gap", "method": {"name": "HSE06, without phonons or spin–orbit coupling", "program": "dft", "known_error": "In our tests on 44 magnetic insulators of 3d metals, HSE06 missed the measured gap, mostly an edge of absorption, by 0.7 eV on average, and was usually too wide."}, "notes": ["Whether the gap is direct is judged in the zone of the magnetic cell, which is twice as large as the crystal's primitive cell and folds its bands.", "Excitations within a partly filled d shell can absorb light far below this gap.", "The remaining notes are on the crystal's structure and ground state.", "r²SCAN+U can choose the wrong magnetic order, or give one to a crystal that really has none."], "values": {"band_gap_eV": 3.73, "gap_type": "indirect", "least_direct_gap_eV": 3.78, "sizes_of_the_largest_moments_within_atomic_spheres_μB": {"Fe": 4.04}}, "structure": {"cell": {"a": 5.745, "c": 14.334}, "sites": [["Zn", "6c", 0, 0, 0.3743], ["Fe", "3a", 0, 0, 0], ["Al", "9d", 0.5, 0, 0.5], ["O", "6c", 0, 0, 0.2364], ["O", "18h", 0.1516, 0.8484, 0.0927]], "relaxed_in": "r²SCAN+U (U = 2.5 eV on Fe)", "starting_structure": "a calculated one, made by putting other elements into a structure from the Materials Project or the Crystallography Open Database and relaxing it with the learned potential PET-OMat"}, "ground_state": {"method": "r²SCAN+U", "program": "dft", "energy_above_hull_meV_per_atom": 10, "band_gap_eV": 2.67, "magnetic_order": "antiferromagnetic"}, "run_times": {"this_property": ["HSE06 single point with band energies (28 atoms, 32 k-points, bands at 2 k-points, spin-polarised): 47 s on 16 vCPUs (AMD EPYC)."]}}